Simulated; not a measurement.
{"formula": "Pb3Cd3(BO3)4", "space_group": "P6_3/m", "property": "dielectric response", "method": {"name": "r²SCAN perturbation theory, at 0 K", "program": "dft", "known_error": "In our tests of r²SCAN on salts of Pb or Bi, without spin–orbit coupling, the static permittivity was typically 17% from the measured one and up to 68% (12 crystals), and no electronic permittivity under 10 was compared with a measurement."}, "notes": ["The indices and the reflectance, at normal incidence, hold well below the gap and above the vibrations, and the polarisability is by Clausius and Mossotti's relation. A single permittivity is a mean over directions, and the single index and the reflectance follow from the mean electronic permittivity. The principal indices are listed lowest first, and the birefringence is their spread.", "Tensors have x along a and y in the plane of a and b, and a Born tensor is that of the atom at its site's listed position, with a row for each direction of the field. An element's sites are numbered in the structure's order.", "The listed frequencies are harmonic, at Γ and transverse, with each degenerate set given once. Stability away from Γ wasn't calculated.", "The remaining notes are on the crystal's structure and ground state.", "The gap in r²SCAN is typically 20 to 30% too narrow, by our tests."], "structure": {"cell": {"a": 10.027, "c": 7.009}, "sites": [["Pb", "6h", 0.134, 0.2864, 0.25], ["Cd", "6g", 0.5, 0, 0], ["B", "2c", "1/3", "2/3", 0.25], ["B", "6h", 0.3932, 0.1911, 0.25], ["O", "6h", 0.1876, 0.5374, 0.25], ["O", "6h", 0.4519, 0.3462, 0.25], ["O", "12i", 0.1059, 0.7524, 0.5822]], "relaxed_in": "r²SCAN", "starting_structure": "a calculated one from the Materials Project"}, "values": {"static_permittivity": 31.3, "electronic_permittivity": 3.9, "ionic_permittivity": 27.4, "refractive_index": 1.97, "principal_refractive_indices": [1.968, 1.968, 1.986], "birefringence": 0.018, "reflectance_below_the_gap": 0.107, "electronic_polarisability_Å3_per_formula_unit": 35.8, "static_permittivity_tensor": [[12.5, 0, 0], [0, 12.5, 0], [0, 0, 68.9]], "electronic_permittivity_tensor": [[3.87, 0, 0], [0, 3.87, 0], [0, 0, 3.95]], "born_charges_e": [{"site": "Pb", "mean": 3.1, "tensor": [[3.37, 0.22, 0], [0.12, 2.27, 0], [0, 0, 3.67]]}, {"site": "Cd", "mean": 2.46, "tensor": [[2.88, 0.14, 0.03], [-0.03, 1.96, -0.14], [-0.04, 0.12, 2.55]]}, {"site": "B1", "mean": 2.36, "tensor": [[3.35, -0.73, 0], [0.73, 3.35, 0], [0, 0, 0.38]]}, {"site": "B2", "mean": 2.07, "tensor": [[0.59, -0.6, 0], [-0.4, 3.13, 0], [0, 0, 2.5]]}, {"site": "O1", "mean": -2.15, "tensor": [[-2.03, -0.27, 0], [-0.62, -3.21, 0], [0, 0, -1.21]]}, {"site": "O2", "mean": -1.96, "tensor": [[-1.42, 0.17, 0], [0.13, -2.96, 0], [0, 0, -1.5]]}, {"site": "O3", "mean": -2.16, "tensor": [[-1.83, -0.31, -0.06], [-0.32, -1.58, -0.14], [-0.13, -0.08, -3.07]]}], "infrared_active_frequencies_cm-1": [43, 71, 77, 84, 112, 124, 129, 152, 164, 204, 235, 274, 275, 326, 329, 600, 606, 613, 714, 717, 925, 1164, 1199, 1308], "permittivity_that_each_adds": [15.6, 0.1, 1.41, 0.86, 3.44, 0.83, 1.29, 0.89, 0.58, 0.01, 1.19, 0.38, 0.05, 0.07, 0.1, 0.02, 0.01, 0.01, 0.01, 0.05, 0.0, 0.16, 0.18, 0.13], "other_optical_frequencies_cm-1": [54, 54, 56, 61, 68, 69, 73, 80, 83, 86, 90, 105, 121, 128, 132, 137, 142, 144, 169, 181, 191, 193, 212, 224, 230, 232, 234, 246, 253, 255, 262, 272, 294, 322, 324, 325, 334, 341, 367, 590, 594, 600, 601, 607, 611, 614, 715, 717, 725, 725, 913, 914, 925, 926, 932, 1165, 1167, 1170, 1200, 1281, 1292, 1341], "highest_polar_longitudinal_frequency_cm-1": 1355}, "ground_state": {"method": "r²SCAN", "program": "dft", "energy_above_hull_meV_per_atom": 0, "magnetic_order": "none"}, "notes_on_the_results": {"notes": ["Of the 27.4 that the ions add to the mean permittivity, 15.6 comes from the vibration at 43 cm⁻¹ (kinetic energy 45% Cd, 29% Pb and 22% O) and 3.44 from that at 112 cm⁻¹ (51% O and 43% Cd). The polar vibrations' mean frequency, weighted by what each adds and taken over inverse squares, is 54 cm⁻¹.", "The lowest optical vibration's kinetic energy is 45% Cd, 29% Pb and 22% O, and the highest one's 72% B and 28% O.", "The structure's symmetry forbids piezoelectricity."]}, "run_times": {"this_property": ["r²SCAN DFPT Γ-point phonons, permittivity and Born charges with their ground state (44 atoms, 36 k-points, further k-points of its own for the field's response): 3.3 min on 16 vCPUs (Intel Xeon)."]}}